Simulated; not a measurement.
{"formula": "La2IrZn2", "space_group": "C2/m", "property": "relaxed structure and formation energy", "method": {"name": "r²SCAN", "program": "dft", "known_error": "On alloys and other crystals with few anions or none in our tests, it missed measured formation enthalpies by 0.05 eV per atom and volumes by 1.5% on average. Its competing phases and elements may have used any of our builds. Put on one zero, their energies agreed within 0.13 meV per atom in nine of ten, but about one magnetic run in fifty ended in another state."}, "notes": ["A learned potential took the relaxation's first steps, and DFT finished it. No distortion of lower symmetry was looked for, except any that an order of spins or orbitals brings, so the crystal may be unstable against one.", "The values with spin–orbit coupling rest on a further run, with no atom moved. All the others leave it out.", "The hull is built from a list of measured and predicted phases of these elements, in the same method. Most of those were relaxed by a learned potential and then loosely by DFT, which in a few left the potential's cell as it was.", "In our tests the cohesive energies of 22 transition metals missed by 0.4 eV per atom on average, and a compound carries its elements' errors in proportion.", "The states at the Fermi level are averaged over about 0.1 eV.", "A label such as La1 counts that element's sites, in the structure's order.", "The formation energy is relative to double hcp La, fcc Ir and hcp Zn."], "structure": {"cell": {"a": 11.035, "b": 4.079, "c": 11.304, "beta": 110.78}, "sites": [["La", "4i", 0.0031, 0, 0.3428], ["La", "4i", 0.1941, 0, 0.1272], ["Ir", "4i", 0.3057, 0, 0.687], ["Zn", "4i", 0.3164, 0, 0.4498], ["Zn", "4i", 0.4787, 0, 0.1087]], "relaxed_in": "r²SCAN", "before_relaxation": {"source": "a calculated one from the Alexandria database", "space_group": "C2/m", "cell": {"a": 11.066, "b": 4.078, "c": 11.412, "beta": 110.57}, "sites": [["La", "4i", 0.0042, 0, 0.3416], ["La", "4i", 0.195, 0, 0.1268], ["Ir", "4i", 0.3062, 0, 0.6892], ["Zn", "4i", 0.32, 0, 0.45], ["Zn", "4i", 0.4769, 0, 0.1082]]}}, "values": {"formation_energy_eV_per_atom": -0.548, "energy_above_hull_meV_per_atom": 24, "cohesive_energy_eV_per_atom": 4.13, "band_gap_eV": 0.0, "states_at_fermi_level_per_eV_per_atom": 0.66, "unenhanced_sommerfeld_coefficient_mJ_per_K2_per_mol_of_atoms": 1.56, "density_g_per_cm3": 8.39, "volume_Å3_per_atom": 23.79, "magnetic_order": "none", "formation_energy_with_spin_orbit_eV_per_atom": -0.539, "band_gap_with_spin_orbit_eV": 0.0, "states_at_fermi_level_with_spin_orbit_per_eV_per_atom": 0.66, "dimensions_of_bonding": 3, "is_polar": false, "nearest_neighbours_Å": {"Ir–Zn": 2.62, "Zn–Zn": 2.66, "La–Ir": 2.93}, "neighbours": {"La1": "3 Ir (2 at 3.04 and 1 at 3.30 Å), 7 Zn at 3.21 to 3.41 Å and 6 La at 3.58 to 4.08 Å", "La2": "2 Ir at 2.93 Å, 6 Zn at 3.08 to 3.41 Å and 7 La at 3.75 to 4.08 Å", "Ir": "4 Zn (2 at 2.62, 1 at 2.66 and 1 at 2.73 Å) and 5 La (2 at 2.93, 2 at 3.04 and 1 at 3.30 Å)", "Zn1": "3 Ir (2 at 2.62 and 1 at 2.73 Å), 2 Zn at 2.96 Å and 6 La (2 at 3.21, 1 at 3.23 and 3 at 3.41 Å)", "Zn2": "1 Zn at 2.66 Å, 1 Ir at 2.66 Å (Zn–Zn–Ir 114°) and 7 La at 3.08 to 3.36 Å"}, "lowest_mixture_of_other_formulas": [{"formula": "LaZn2", "space_group": "Imma", "share_of_atoms": 0.429, "formation_energy_eV_per_atom": -0.4, "structure_is_from": "the Materials Project"}, {"formula": "LaIrZn", "space_group": "Pnma", "share_of_atoms": 0.343, "formation_energy_eV_per_atom": -0.681, "structure_is_by_analogy": true}, {"formula": "La5Ir3", "space_group": "P4/ncc", "share_of_atoms": 0.229, "formation_energy_eV_per_atom": -0.729, "structure_is_from": "the Materials Project"}], "energy_above_that_mixture_meV_per_atom": 24}, "notes_on_the_results": {"notes": ["Another structure of this formula, one from Alexandria in space group C2/m too but with its atoms arranged differently, lies 12 meV per atom below the crystal. That structure has a formation energy of −0.560 eV per atom and 24.5 Å³ per atom, and is listed with 10 atoms in its primitive cell. On its own mesh of k-points, that structure's gap is zero in r²SCAN.", "No lower state came from starting with parallel or opposed spins."]}, "run_times": {"relaxation_and_ground_state": ["The learned potential PET-MAD, first guess at the structure, which DFT may not use (10 atoms): 9 s on 4 vCPUs (AMD EPYC).", "r²SCAN single point, 2 runs (10 atoms): 24 s (48 k-points, spin-polarised) and 24 s (180 k-points, light settings) on 4 vCPUs (AMD EPYC).", "r²SCAN single point, 9 runs: from 12 s (10 atoms, 180 k-points, spin-polarised, light settings) to 42 s (20 atoms, 90 k-points, spin-polarised, light settings) on 16 vCPUs (AMD EPYC), summing to 3.0 min.", "r²SCAN relaxation (10 atoms, 180 k-points, 6 steps): 19 s on 16 vCPUs (AMD EPYC).", "r²SCAN single point with band energies (10 atoms, 180 k-points, bands at 294 k-points): 21 s on 16 vCPUs (AMD EPYC).", "r²SCAN single point with density of states (10 atoms, 98 k-points, 784-point k-mesh for the density of states): 15 s on 16 vCPUs (AMD EPYC).", "r²SCAN+SOC single point with density of states (10 atoms, 98 k-points, 784-point k-mesh for the density of states): 68 s on 16 vCPUs (AMD EPYC).", "Together these used 85 vCPU-minutes."]}}